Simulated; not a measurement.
{"formula": "PdPt5Cu6", "space_group": "P2/m", "property": "electric field gradients and quadrupole couplings", "method": {"name": "r²SCAN", "program": "our DFT code", "known_error": "In our tests on 74 crystals, 83 quadrupole couplings of various elements lay typically 10% from the measured ones, and within 25% four times in five, though small ones can be far off."}, "notes": ["The gradients are for atoms at rest. Vzz is the tensor's principal value of largest size. A coupling is the size of eQVzz/h, for the isotope's tabulated quadrupole moment Q (Stone, IAEA, INDC(NDS)-0833, 2021). A site's number counts its element's sites in the structure's order. The gradients are calculated with harder PAW data than usual, which can change the gradients at elements other than Pt by about a tenth.", "Spin–orbit coupling is left out, which can move the gradients at and beside Pt. In our tests it moved some heavy elements' by next to nothing, and Bi's in Bi₂Se₃ by over half."], "caution": "Some of these results are doubtful; see the notes after them.", "structure": {"cell": {"a": 4.491, "b": 5.502, "c": 6.551, "beta": 94.93}, "sites": [["Pd", "1a", 0, 0, 0], ["Pt", "1b", 0, 0.5, 0], ["Pt", "2m", 0.3388, 0, 0.6686], ["Pt", "2n", 0.3368, 0.5, 0.669], ["Cu", "2j", 0.5, 0.2503, 0], ["Cu", "4o", 0.1626, 0.2504, 0.3349]], "relaxed_in": "r²SCAN", "starting_structure": "a calculated one from the Alexandria database"}, "values": {"sites": {"Pd": {"Vzz_1e21_V_per_m2": null}, "Cu1": {"Vzz_1e21_V_per_m2": -0.54, "asymmetry": 0.08, "isotope": "63Cu", "quadrupole_coupling_size_MHz": 2.88, "highest_NQR_line_MHz": 1.44}, "Cu2": {"Vzz_1e21_V_per_m2": -0.65, "asymmetry": 0.08, "isotope": "63Cu", "quadrupole_coupling_size_MHz": 3.48, "highest_NQR_line_MHz": 1.74}}}, "ground_state": {"method": "r²SCAN", "program": "our DFT code", "energy_above_hull_meV_per_atom": 25, "magnetic_order": "none"}, "notes_on_the_results": {"notes": ["In 10²¹ V/m², Vzz comes out as −0.45 (asymmetry 0.17) at Pd. That isn't given as a value, since it changes much with the k-points.", "At Pt1, a coarser mesh of k-points changes the gradient by 11%.", "At Pt2, a coarser mesh of k-points changes the gradient by 16%.", "At Pt3, a coarser mesh of k-points changes the gradient by 9%.", "By Löwdin's projections, Pt1's d orbitals hold 9.19 electrons, and dxy + dx²−y² − (dxz + dyz)/2 − dz² is +0.12, with z along the axis of Vzz; Pt2's d orbitals hold 9.17 electrons, and dxy + dx²−y² − (dxz + dyz)/2 − dz² is −0.15, with z along the axis of Vzz; Pt3's d orbitals hold 9.16 electrons, and dxy + dx²−y² − (dxz + dyz)/2 − dz² is −0.17, with z along the axis of Vzz. These counts move charge from anions to cations, so they compare only between sites with like neighbours, and to about 0.03 electron. A positive imbalance makes Vzz more positive, but uneven p orbitals, which aren't counted, often outweigh it.", "The gradient at Pt1, Pt2 and Pt3 is what is left of large parts that cancel. In our repeats of gradients over 0.3 × 10²¹ V/m² that passed our other checks, our DFT code's and VASP's sizes differed by over a quarter at 3 of 36 sites of Pd and 12 of 55 of Pt.", "At Cu1 and Cu2, a coarser mesh of k-points may change the gradient by up to a quarter, or by 0.04 × 10²¹ V/m² where it is small.", "Where the asymmetry is near 1, Vzz's sign and axis say little."]}, "run_times": {"this_property": ["Our DFT code, r²SCAN single point with electric field gradients, 2 runs (12 atoms, 800 eV cutoff): 60 s (550 k-points) and 2.0 min (1,152 k-points) on 16 vCPUs (AMD EPYC).", "Our DFT code, r²SCAN single point (12 atoms, 550 k-points): 27 s on 16 vCPUs (AMD EPYC).", "Together these used 55 vCPU-minutes."]}}